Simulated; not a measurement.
{"formula": "Rb3PS4", "space_group": "Pnma", "property": "effective masses", "method": {"name": "r²SCAN+rVV10 without spin–orbit coupling or phonons, as the bare bands' conductivity masses, averaged over each edge's carriers at 300 K", "program": "The DFT code and BoltzTraP2 26.3.1", "known_error": "We have no test on bands as narrow as its holes', whose masses depend strongly on the functional, and whose real carriers often hop as small polarons, while in our tests the electrons' masses of 12 semiconductors were 8% off HSE06's."}, "notes": ["A carrier's mass is the harmonic mean over directions.", "The distance to the next band is the least at one k-point, among the states within 0.1 eV of the edge.", "A density-of-states mass gives the effective density of states at 300 K, and can lie under the conductivity mass where a band isn't parabolic.", "The remaining notes are on the crystal's structure and ground state.", "The gap in r²SCAN+rVV10 is typically 20 to 30% too narrow, by our tests."], "caution": "The crystal's structure or ground state is in some doubt; see the notes after the results.", "structure": {"cell": {"a": 9.243, "b": 10.911, "c": 9.225}, "sites": [["Rb", "4c", 0.1547, 0.25, 0.0912], ["Rb", "8d", 0.0401, 0.5401, 0.2949], ["P", "4c", 0.223, 0.25, 0.5207], ["S", "4c", 0.0184, 0.25, 0.4318], ["S", "4c", 0.2096, 0.25, 0.7422], ["S", "8d", 0.1709, 0.5948, 0.9551]], "relaxed_in": "r²SCAN+rVV10", "starting_structure": "a measured one from the Crystallography Open Database"}, "values": {"electron_mass_mₑ": 1.3, "electron_masses_by_direction_mₑ": {"along b": 0.68, "along a": 2.2, "along c": 3.0}, "electron_density_of_states_mass_mₑ": 1.2, "effective_density_of_conduction_states_at_300_K_per_cm3": 3.2e+19, "conduction_bottom_at": "Γ", "distance_to_the_next_conduction_band_eV": 0.0, "hole_mass_mₑ": 4.2, "hole_masses_by_direction_mₑ": {"along b": 3.3, "along a": 3.7, "along c": 7.4}, "hole_density_of_states_mass_mₑ": 3.6, "effective_density_of_valence_states_at_300_K_per_cm3": 1.7e+20, "valence_top_at": "Γ", "distance_to_the_next_valence_band_eV": 0.0}, "ground_state": {"method": "r²SCAN+rVV10", "program": "dft", "energy_above_hull_meV_per_atom": 0, "magnetic_order": "none"}, "notes_on_the_results": {"notes": ["The remaining notes are on the crystal's structure and ground state.", "Learned potentials relaxed some other structures of this formula and put them higher, and DFT didn't calculate them, so one may still be lower."]}, "run_times": {"this_property": ["r²SCAN+rVV10 single point with band energies, 5 runs (32 atoms, 3×3×3 k-mesh): from 18 s (bands at 20 k-points) to 91 s (bands at 320 k-points) on 16 vCPUs (AMD EPYC), summing to 4.9 min.", "BoltzTraP2, band interpolation and Boltzmann transport (32 atoms, 16 bands, 315 irreducible k-points): 4 s on 4 vCPUs (Intel Xeon).", "Together these used 79 vCPU-minutes."]}}